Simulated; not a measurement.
{"formula": "C6H6N2O3", "space_group": "P-1", "property": "band gap under pressure", "method": {"name": "r²SCAN+rVV10, from cells of slightly less and more volume with the shape and atoms relaxed, at 0 K", "program": "dft", "known_error": "In our tests of r²SCAN on nine mostly stiff crystals without moments, the gap's dE/d ln V was on average 1.0 eV from the measured one and its dE/dP 7 meV per GPa, though a soft crystal's error per GPa can be many times that."}, "notes": ["Its molecules, chains or layers are only weakly bound to one another, so the modulus, and any slope per GPa, is rough.", "The remaining notes are on the crystal's structure and ground state.", "In a crystal of molecules, the gap in r²SCAN+rVV10 was typically 35 to 45% narrower than by G₀W₀ in our tests."], "values": {"gap_slope_with_pressure_meV_per_GPa": -103, "gap_slope_with_log_volume_eV": 1.56, "least_direct_gap_slope_with_log_volume_eV": 1.28, "hydrostatic_bulk_modulus_GPa": 15.1}, "structure": {"cell": {"a": 7.169, "b": 7.257, "c": 7.723, "alpha": 106.17, "beta": 103.65, "gamma": 115.61}, "sites": [["C", "2i", 0.0653, 0.1347, 0.3718], ["C", "2i", 0.2015, 0.4214, 0.6767], ["C", "2i", 0.3024, 0.9493, 0.1882], ["C", "2i", 0.3899, 0.3898, 0.6623], ["C", "2i", 0.4034, 0.4876, 0.1913], ["C", "2i", 0.42, 0.1393, 0.3893], ["H", "2i", 0.1408, 0.7592, 0.5356], ["H", "2i", 0.1609, 0.7981, 0.1778], ["H", "2i", 0.2302, 0.9938, 0.0775], ["H", "2i", 0.2646, 0.5076, 0.1985], ["H", "2i", 0.3771, 0.361, 0.058], ["H", "2i", 0.4255, 0.9129, 0.1555], ["O", "2i", 0.0659, 0.0179, 0.7912], ["O", "2i", 0.2037, 0.5547, 0.8141], ["O", "2i", 0.3757, 0.7607, 0.5113], ["N", "2i", 0.0182, 0.2649, 0.4981], ["N", "2i", 0.2968, 0.2115, 0.4717]], "relaxed_in": "r²SCAN+rVV10", "starting_structure": "a measured one from the Crystallography Open Database"}, "ground_state": {"method": "r²SCAN+rVV10", "program": "dft", "energy_above_hull_meV_per_atom": 199, "band_gap_eV": 3.47, "magnetic_order": "none"}, "notes_on_the_results": {"notes": ["With 2% less and more volume (steps of 0.02 in ln V), and the shape and atoms relaxed, the pressure changes by +0.33 and −0.28 GPa, which is a bulk modulus of 15.1 GPa. Each 1% of volume changes a by 0.13%, b by 0.55% and c by 0.32%, and the angles too.", "The r²SCAN+rVV10 gap changes by −31 meV when squeezed and by +31 meV when stretched, so dE/d ln V is 1.56 eV and dE/dP is −103.1 meV per GPa.", "The least direct gap changes by −26 meV when squeezed and by +26 meV when stretched, so its dE/d ln V is 1.28 eV and its dE/dP is −85.0 meV per GPa.", "The remaining notes are on the crystal's structure and ground state.", "Its volume ends 5% smaller than in the measured structure from which it began. The calculation leaves out thermal and zero-point expansion."]}, "run_times": {"this_property": ["r²SCAN+rVV10 relaxation in a fixed cell, 11 runs (34 atoms, 150 k-points): from 20 s (1 step) to 1.7 min (7 steps) on 16 vCPUs, summing to 10 min.", "r²SCAN+rVV10 single point with band energies, 3 runs (34 atoms, 36 k-points, bands at 41 k-points): 7 to 10 s each on 16 vCPUs, summing to 24 s.", "Together these used 2.8 vCPU-hours."]}}